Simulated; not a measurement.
{"formula": "Eu2Zn2As3", "space_group": "C2/m", "property": "relaxed structure and formation energy", "method": {"name": "r²SCAN", "program": "dft", "known_error": "On compounds other than oxides and halides in our tests, it missed measured formation enthalpies by 0.06 eV per atom and volumes by 1.6% on average. Its competing phases and elements may have used one too. Put on one zero, their energies agreed within 0.13 meV per atom in nine of ten, but about one magnetic run in fifty ended in another state."}, "notes": ["A learned potential took the relaxation's first steps, and DFT finished it. No distortion of lower symmetry was looked for, except any that an order of spins or orbitals brings, so the crystal may be unstable against one.", "The hull is built from a list of measured and predicted phases of these elements, in the same method. Most of those were relaxed by a learned potential and then loosely by DFT, which in a few left the potential's cell as it was.", "The states at the Fermi level are averaged over about 0.1 eV.", "A label such as Eu1 counts that element's sites, in the structure's order.", "Our list of phases has no other structure of this formula, so none was compared.", "r²SCAN can make the volume of a compound of divalent Eu 5% too small.", "r²SCAN can choose the wrong magnetic order in a metal."], "caution": "Some of these results are doubtful; see the notes after them.", "structure": {"cell": {"a": 15.82, "b": 4.223, "c": 11.816, "beta": 126.1}, "sites": [["Eu", "4i", 0.1037, 0, 0.4488], ["Eu", "4i", 0.233, 0, 0.836], ["Zn", "4i", 0.0901, 0, 0.1547], ["Zn", "4i", 0.4571, 0, 0.1845], ["As", "4i", 0.1122, 0, 0.961], ["As", "4i", 0.3458, 0, 0.6979], ["As", "4i", 0.4198, 0, 0.3704]], "relaxed_in": "r²SCAN", "before_relaxation": {"source": "a measured one from the Crystallography Open Database", "space_group": "C2/m", "cell": {"a": 16.032, "b": 4.255, "c": 11.871, "beta": 126.52}, "sites": [["Eu", "4i", 0.106, 0, 0.4498], ["Eu", "4i", 0.2333, 0, 0.8357], ["Zn", "4i", 0.0898, 0, 0.1529], ["Zn", "4i", 0.4599, 0, 0.1857], ["As", "4i", 0.1129, 0, 0.9599], ["As", "4i", 0.3466, 0, 0.6997], ["As", "4i", 0.4226, 0, 0.3751]]}}, "values": {"formation_energy_eV_per_atom": -0.979, "energy_above_hull_meV_per_atom": 4, "cohesive_energy_eV_per_atom": 3.25, "band_gap_eV": 0.0, "states_at_fermi_level_per_eV_per_atom": 0.15, "unenhanced_sommerfeld_coefficient_mJ_per_K2_per_mol_of_atoms": 0.36, "density_g_per_cm3": 6.87, "volume_Å3_per_atom": 22.78, "magnetic_order": "ferromagnetic", "kind_of_order_is_decided_in_this_method": false, "net_moment_μB_per_formula_unit": 13.95, "dimensions_of_bonding": 3, "is_polar": false, "nearest_neighbours_Å": {"Zn–As": 2.51, "As–As": 2.58, "Eu–As": 3.03}, "neighbours": {"Eu1": "7 As at 3.12 to 3.26 Å, 3 Zn (2 at 3.32 and 1 at 3.35 Å) and 1 Eu at 3.75 Å [1 more As at 3.95 Å]", "Eu2": "6 As (1 at 3.03 and 5 at 3.05 Å), 5 Zn (2 at 3.46, 1 at 3.51 and 2 at 3.56 Å) and 1 Eu at 3.75 Å [EuAs₆ octahedron]", "Zn1": "4 As (1 at 2.51, 2 at 2.54 and 1 at 2.64 Å), 3 Zn (1 at 3.03 and 2 at 3.14 Å) and 3 Eu (1 at 3.35 and 2 at 3.46 Å) [ZnAs₄ tetrahedron, angles 103 to 114°]", "Zn2": "4 As (2 at 2.53, 1 at 2.56 and 1 at 2.59 Å), 2 Zn at 3.14 Å and 5 Eu (2 at 3.32, 1 at 3.51 and 2 at 3.56 Å) [ZnAs₄ tetrahedron, angles 106 to 113°]", "As1": "4 Zn (1 at 2.51, 2 at 2.53 and 1 at 2.64 Å) and 3 Eu (1 at 3.03 and 2 at 3.05 Å)", "As2": "3 Zn (2 at 2.54 and 1 at 2.56 Å) and 4 Eu (1 at 3.05, 2 at 3.12 and 1 at 3.17 Å)", "As3": "1 As at 2.58 Å, 1 Zn at 2.59 Å (As–As–Zn 117°) and 6 Eu (2 at 3.05, 2 at 3.18 and 2 at 3.26 Å)"}, "lowest_mixture_of_other_formulas": [{"formula": "Eu3Zn2As4", "space_group": "C2/m", "share_of_atoms": 0.643, "formation_energy_eV_per_atom": -1.071, "structure_is_by_analogy": true}, {"formula": "EuZn2As2", "space_group": "P-3m1", "share_of_atoms": 0.357, "formation_energy_eV_per_atom": -0.823, "structure_is_from": "the Materials Project"}], "energy_above_that_mixture_meV_per_atom": 4}, "measured": ["Measured at 173 K: a = 16.032 Å, b = 4.255 Å, c = 11.871 Å and β = 126.52° (Stoyko et al., Inorganic Chemistry, 2012; COD 4328429). The relaxed volume is 2.0% smaller. In the measured cell, the relaxed fractional coordinates put every atom within 0.05 Å of its measured place. One As atom's nearest As in the measured crystal lies at 2.49 Å, and in the relaxed one those two lie 2.58 Å apart. Either the calculation or the measurement may be at fault, since published coordinates are often much less sure than the cell.", "Measured: volume 23.24 Å³/atom (173 K, diffraction)."], "notes_on_the_results": {"notes": ["Through its 7 As, Eu1 shares faces with 4 Eu, edges with 5 Eu and 3 Zn, and corners with 6 Eu and 7 Zn. Through its 6 As, Eu2 shares a face with 1 Eu, edges with 5 Eu and 5 Zn, and corners with 6 Eu (Eu–As–Eu 130 to 146°) and 7 Zn. Through its 4 As, Zn1 shares edges with 3 Eu and 3 Zn, and corners with 8 Eu and 4 Zn (Zn–As–Zn 112 to 113°). Through its 4 As, Zn2 shares edges with 5 Eu and 2 Zn, and corners with 6 Eu and 4 Zn (Zn–As–Zn 112 to 113°).", "The formation energy is relative to distorted bcc Eu (antiferromagnetic in r²SCAN), hcp Zn and black As (not its usual form).", "The relaxed crystal is itself among the listed phases, one from the Materials Project, and the Materials Project or the COD lists a sample in its space group.", "The magnetic order is undecided, since the lowest states are too close to rank with confidence.", "It has no gap, as the valence and conduction bands overlap, by at least 0.28 eV. r²SCAN puts europium's filled 4f states too high, which often closes a gap, and then makes its magnetic order unreliable. In that functional the crystal's electrons nearly fill whole bands, so the real one may well be a semiconductor."]}, "run_times": {"relaxation_and_ground_state": ["r²SCAN single point (14 atoms, 36 k-points, spin-polarised): 32 s on 4 vCPUs (AMD EPYC).", "r²SCAN single point, 29 runs (spin-polarised): from 16 s (14 atoms, 144 k-points, light settings) to 52 s (28 atoms, 80 k-points, light settings) on 16 vCPUs (AMD EPYC), summing to 17 min.", "r²SCAN relaxation (14 atoms, 120 k-points, spin-polarised, 5 steps): 30 s on 16 vCPUs (AMD EPYC).", "r²SCAN single point with band energies, 5 runs (14 atoms, 320 k-points, spin-polarised): from 49 s (bands at 30 k-points) to 95 s (bands at 232 k-points) on 16 vCPUs (AMD EPYC), summing to 5.0 min.", "Together these used 6.1 vCPU-hours."]}}